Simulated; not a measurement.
{"formula": "Hf2V3Fe", "space_group": "R-3m", "property": "magnetic ground state among collinear orders", "method": {"name": "r²SCAN", "program": "dft", "known_error": "On metals of V to Ni other than oxides and halides in our tests, it told rightly whether a magnet has a net moment or is an antiferromagnet in 82 of 96, made strong magnets' net moments 14% too large on average, and gave moments to 13 of 22 that have no magnetic order. Its competing phases and elements may have used any of our builds. Put on one zero, their energies agreed within 0.13 meV per atom in nine of ten, but about one magnetic run in fifty ended in another state."}, "notes": ["The moments are spins alone, and a site's is that within a sphere whose radius is about 0.4 of its atom's shortest bond.", "The values with spin–orbit coupling rest on a further run, with no atom moved and the spins started along c. All the others leave it out.", "Moments that are too large can reverse the polarisation's sign, as they do in iron.", "In our tests r²SCAN made most magnetic metals' net moments too large, a few by over half. A weak moment can be several times too large, and even a large one may not be real."], "caution": "Some of these results are doubtful; see the notes after them.", "values": {"magnetic_order": "ferrimagnetic", "kind_of_order_is_decided_in_this_method": false, "net_moment_μB_per_formula_unit": 0.69, "magnetisation_T": 0.085, "site_moments_μB": {"Hf": 0.05, "V": 0.52, "Fe": -1.6}, "spin_polarisation_at_fermi_level_percent": -55, "with_spin_orbit": {"sizes_of_spin_moments_μB": {"V": 0.43, "Fe": 1.53}, "net_spin_moment_μB_per_formula_unit": 0.41}, "without_it_on_the_same_k_points": {"sizes_of_spin_moments_μB": {"V": 0.44, "Fe": 1.56}, "net_spin_moment_μB_per_formula_unit": 0.45}, "list_of_orders": [{"order": "parallel spins on Fe with V opposed", "energy_meV_per_magnetic_atom": 0}, {"order": "spins opposed in all of the Fe–V pairs at 2.51 Å, half at 4.45 Å and 1/3 of the Fe–Fe pairs at 5.03 Å (0.6 μB on only 2/3 of the V)", "energy_meV_per_magnetic_atom": 3.2}, {"order": "spins opposed in all of the Fe–Fe pairs at 5.03 Å (no moment on V)", "energy_meV_per_magnetic_atom": 3.8}]}, "structure": {"cell": {"a": 5.186, "c": 12.108}, "sites": [["Hf", "6c", 0, 0, 0.3744], ["V", "9d", 0.5, 0, 0.5], ["Fe", "3a", 0, 0, 0]], "relaxed_in": "r²SCAN", "starting_structure": "a calculated one from the Alexandria database"}, "ground_state": {"method": "r²SCAN", "program": "dft", "energy_above_hull_meV_per_atom": 0}, "notes_on_the_results": {"notes": ["By their coarse meshes of k-points, the list's energies can be several meV off.", "The polarisation is averaged over about 0.1 eV, and is negative since it favours the minority spin.", "Learned potentials relaxed some other structures of this formula and put them higher, and DFT didn't calculate them, so one may still be lower.", "The magnetic order is undecided, since the lowest states are too close to rank with confidence. One of them has opposed spins and no net moment, and the values are for another. Spins are opposed in all of the Fe–V pairs at 2.51 Å and in none of the V–V pairs at 2.59 Å.", "This is the lowest state found from 15 collinear starts. The list's distances and energies, per V or Fe atom, are from rougher runs with fewer k-points, on the structure relaxed from parallel spins. With the two compared states relaxed and with the full k-points, the best other state whose large spins aren't parallel (spins opposed in all of the Fe–Fe pairs at 5.03 Å) lies 2.3 meV per V or Fe atom higher. The list leaves out further states, from +4.7 up."]}}